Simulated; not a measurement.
{"formula": "ErAgTe2", "space_group": "P-42_1m", "property": "infrared spectrum", "method": {"name": "r²SCAN+rVV10, from the harmonic vibrations at Γ and the Born charges, with the response to a field in r²SCAN", "program": "our DFT code", "known_error": "In our tests of r²SCAN on 200 measured infrared and Raman lines of 41 crystals, half of the frequencies were within 1.6% and nine in ten within 7%, soft ones worst, but no intensity was compared with a measurement; none of those tests used our PAW files with 4f in the core."}, "notes": ["By symmetry, the optical modes are 3A1 + 2B1, seen in Raman spectra alone; 3B2 + 6E, seen in both Raman and infrared spectra; and A2, seen in neither.", "Only a few kinds of bond are examined in naming a mode's motion, so it may also stretch others.", "The lines are at their harmonic, transverse frequencies. Stability away from Γ wasn't calculated. Intensities are areas, averaged over directions and for a mole of the formula as it's written. A relative one has the largest as 100, and is null where symmetry forbids the line. Brackets give the direction of the field that is absorbed. Only the main shares of the kinetic energy are given.", "The values leave out spin–orbit coupling.", "The remaining notes are on the crystal's structure and ground state.", "Only estimates put some other structures of this formula higher, so one may still be lower. They rest partly on a stored DFT result in VASP's r²SCAN+rVV10, shifted by a fit to the scale of our DFT code's r²SCAN+rVV10, and partly on a structure that a learned potential relaxed, and DFT didn't.", "Er is calculated as trivalent, with its 4f electrons held in the core, so their moment and levels are left out. Its PAW file is pslibrary's, regenerated with an added f projector that was set by agreement with VASP.", "r²SCAN+rVV10 puts Cu's and Ag's filled d levels too high, so such a compound's gap is typically 0.6 to 1.1 eV too narrow, and can close.", "The ground state's values with spin–orbit coupling are our DFT code's without it, plus the changes that VASP finds in r²SCAN, since our DFT code can't add it with our PAW files that hold 4f electrons in the core."], "caution": "Some of these results are doubtful; see the notes after them.", "structure": {"cell": {"a": 7.056, "c": 4.588}, "sites": [["Ag", "2a", 0, 0, 0], ["Er", "2c", 0, 0.5, 0.1968], ["Te", "4e", 0.2026, 0.7026, 0.7096]], "relaxed_in": "r²SCAN+rVV10", "starting_structure": "a calculated one from the Materials Project"}, "values": {"infrared_active_lines": 9, "strongest_line_cm-1": 114, "its_intensity_km_per_mol": 238, "total_intensity_km_per_mol": 707, "highest_polar_longitudinal_frequency_cm-1": 168, "lines": [{"frequency_cm-1": 39, "symmetry": "E (⊥ c)", "relative_intensity": 4, "raman_active": true, "kinetic_energy": "Ag 42%, Er 29%, Te 29%"}, {"frequency_cm-1": 41, "symmetry": "B1", "relative_intensity": null, "raman_active": true, "kinetic_energy": "Ag 66%, Te 34%"}, {"frequency_cm-1": 56, "symmetry": "A1", "relative_intensity": null, "raman_active": true, "kinetic_energy": "Er 67%, Te 33%"}, {"frequency_cm-1": 69, "symmetry": "E (⊥ c)", "relative_intensity": 0, "raman_active": true, "kinetic_energy": "Ag 77%, Te 20%"}, {"frequency_cm-1": 77, "symmetry": "B2 (∥ c)", "relative_intensity": 0, "raman_active": true, "kinetic_energy": "Ag 75%, Er 21%"}, {"frequency_cm-1": 87, "symmetry": "B1", "relative_intensity": null, "raman_active": true, "kinetic_energy": "Te 66%, Ag 34%", "motion": "stretches Ag–Te"}, {"frequency_cm-1": 103, "symmetry": "E (⊥ c)", "relative_intensity": 0, "raman_active": true, "kinetic_energy": "Er 62%, Te 34%"}, {"frequency_cm-1": 114, "symmetry": "E (⊥ c)", "relative_intensity": 100, "raman_active": true, "kinetic_energy": "Te 53%, Ag 36%", "motion": "stretches Ag–Te"}, {"frequency_cm-1": 114, "symmetry": "A2", "relative_intensity": null, "raman_active": false, "kinetic_energy": "Te 100%", "motion": "stretches Ag–Te"}, {"frequency_cm-1": 117, "symmetry": "B2 (∥ c)", "relative_intensity": 92, "raman_active": true, "kinetic_energy": "Te 50%, Er 46%", "motion": "stretches Er–Te"}, {"frequency_cm-1": 128, "symmetry": "E (⊥ c)", "relative_intensity": 1, "raman_active": true, "kinetic_energy": "Te 47%, Er 36%, Ag 17%"}, {"frequency_cm-1": 130, "symmetry": "A1", "relative_intensity": null, "raman_active": true, "kinetic_energy": "Te 67%, Er 33%", "motion": "stretches Er–Te"}, {"frequency_cm-1": 133, "symmetry": "A1", "relative_intensity": null, "raman_active": true, "kinetic_energy": "Te 100%", "motion": "stretches Er–Te"}, {"frequency_cm-1": 144, "symmetry": "E (⊥ c)", "relative_intensity": 94, "raman_active": true, "kinetic_energy": "Te 69%, Er 27%", "motion": "stretches Er–Te"}, {"frequency_cm-1": 154, "symmetry": "B2 (∥ c)", "relative_intensity": 4, "raman_active": true, "kinetic_energy": "Te 97%", "motion": "stretches Er–Te"}]}, "ground_state": {"method": "r²SCAN+rVV10", "program": "our DFT code", "energy_above_hull_meV_per_atom": 0, "magnetic_order_without_4f_moments": "none"}, "notes_on_the_results": {"notes": ["The second strongest line, at 144 cm⁻¹, is 94% as strong as the strongest, so a small error could make them change places.", "The Born charges, as means over directions and each element's atoms, are 0.99 for Ag, 4.32 for Er and −2.66 for Te. A line's dipole needn't follow from the mean Born charges, since their principal values run from −3.62 to −1.72 for Te."]}, "run_times": {"this_property": ["Our DFT code, r²SCAN+rVV10 finite-difference Γ-point phonons with their ground state (8 atoms, 175 k-points): 2.9 min on 16 vCPUs (AMD EPYC).", "Our DFT code, r²SCAN DFPT permittivity and Born charges with their ground state (8 atoms, 175 k-points, 1,400-point k-mesh for the field's response in a reduced basis): 2.1 min on 16 vCPUs (AMD EPYC).", "Together these used 79 vCPU-minutes."]}}